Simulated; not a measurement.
{"formula": "La2CuGaSe5", "space_group": "Cmc2_1", "property": "point defect", "of": {"defect": "F on Se's site", "site": ["Se", "4a", 0, 0.3136, 0.3373]}, "method": {"name": "HSE06 supercell at one k-point, with the atoms held where r²SCAN+rVV10 left them after a search in PBEsol, and corrected for its size", "program": "VASP 6.6.1, with our DFT code for the band gap and the permittivities, and pydefect 0.10.1 for the correction"}, "notes": ["Only the nearest neighbours are listed, so longer bonds may be left out.", "The remaining notes are on the crystal's structure and ground state.", "r²SCAN+rVV10 puts Cu's and Ag's filled d levels too high, so such a compound's gap is typically 0.6 to 1.1 eV too narrow, and can close."], "caution": "Some of these results are doubtful; see the notes after them.", "structure": {"cell": {"a": 4.085, "b": 17.989, "c": 11.919}, "sites": [["La", "4a", 0, 0.1174, 0], ["La", "4a", 0, 0.1323, 0.3838], ["Cu", "4a", 0, 0.2457, 0.6018], ["Ga", "4a", 0, 0.4259, 0.2312], ["Se", "4a", 0, 0.0434, 0.6251], ["Se", "4a", 0, 0.2933, 0.0264], ["Se", "4a", 0, 0.3136, 0.3373], ["Se", "4a", 0, 0.3614, 0.6894], ["Se", "4a", 0, 0.4992, 0.903]], "relaxed_in": "r²SCAN+rVV10", "starting_structure": "a calculated one from the Alexandria database"}, "values": {"host_band_gap_eV": 1.4, "stable_charges": [1, -1], "further_charges_may_be_stable": true, "transition_levels": [{"charges": "+1/-1", "above_valence_band_eV": 1.37, "below_conduction_band_eV": 0.04}]}, "ground_state": {"method": "r²SCAN+rVV10", "program": "our DFT code", "energy_above_hull_meV_per_atom": 43, "magnetic_order": "none"}, "notes_on_the_results": {"notes": ["Charges from +1 to −1 were calculated, in a supercell of 54 atoms whose images lie 10.9 Å apart. There, at one mean-value k-point, away from Γ, VASP relaxed 13 defect structures with PBEsol, and then, with r²SCAN+rVV10, the best at each charge that the defect held. A relaxation stops, often at its first step in the second functional, once it is predicted to gain under 4 meV more in the first or 8 meV in the second, and that gain is counted. One that runs out of steps may have up to 50 meV left. The size correction (after Kumagai and Oba) uses a static permittivity of 16.7 to 18.6 by axis. Of three sites it is on the one that is lowest at a charge of +1, by 0.35 and 0.39 eV in PBEsol. Its other charges were started only there, and on another site its levels may differ. Of the five sites that Se has, only three were calculated.", "VASP then ran HSE06 on three of the defect's structures and on the perfect cell, with the atoms held. Those are the states that were stable in r²SCAN or might become so, and the hybrid hasn't tested any other charge. The valence-band top is the perfect cell's highest level, moved by r²SCAN's step from its k-point to the true top, and the gap of 1.4 eV is HSE06's by our DFT code.", "As the Fermi level rises through the gap, the defect's charge goes from +1 to −1. (+1/−1) lies 1.37 eV above the valence-band top and 0.04 eV below the conduction-band bottom. It takes more than one electron at once, but there the charge 0 lies 0.02 eV higher by a hydrogen-like estimate, so near that a negative U isn't shown.", "Counting from the valence-band top, the study from r²SCAN+rVV10's energies, in the same gap, has (+1/−1) at 1.23 eV.", "At a charge of +1, it has 2 La at 2.35 Å, where Se had 1 Ga at 2.38 Å and 3 La at 3.08 to 3.31 Å (of which 1 La is now 3.90 Å away and 1 Ga is now 3.55 Å away), and lies 1.0 Å off the site, and one Ga atom has moved 1.2 Å away from the defect's site. At a charge of −1, it has 2 La at 2.34 Å, 1 Ga at 2.68 Å and 1 Cu at 2.75 Å, where Se had 1 Ga at 2.38 Å and 3 La at 3.08 to 3.31 Å (of which 1 La is now 3.70 Å away), and lies 1.2 Å off the site, and one Ga atom has moved 0.7 Å towards the defect's site.", "Much of the conduction-band bottom lies on La, whose 4f levels r²SCAN+rVV10 misplaces, so the defect's levels are less sure than usual.", "The level (+1/−1) lies so near the conduction-band bottom that the charge −1 may not be stable."], "on_the_method": {"known_error": "Twenty donors' levels were 0.13 eV from measured ones on average, but the eight deeper than 0.1 eV were 0.3 off and the worst 1.2."}}, "run_times": {"this_property": ["Our DFT code, r²SCAN single point, 2 runs (18 atoms): 20 s (24 k-points) and 55 s (120 k-points) on 4 vCPUs (AMD EPYC).", "Our DFT code, r²SCAN single point with band energies (18 atoms, 81 k-points, bands at 86 k-points): 35 s on 16 vCPUs (AMD EPYC).", "Our DFT code, r²SCAN single point with band energies, 2 runs (18 atoms, 81 k-points, bands at 4 k-points): 42 to 49 s each on 4 vCPUs (AMD EPYC).", "Our DFT code, HSE06 single point (18 atoms, 60 k-points): 5.3 min on 32 vCPUs (AMD EPYC).", "Our DFT code, r²SCAN DFPT Γ-point phonons, permittivity and Born charges with their ground state (18 atoms, 81 k-points, 192-point k-mesh for the density and further k-points of its own for the field's response): 5.6 min on 16 vCPUs (AMD EPYC).", "pydefect, finite-size charge corrections, 13 runs: 2 to 3 s each on 4 vCPUs (AMD EPYC), summing to 31 s.", "Its runs, timed or not, include those on the perfect crystal, and the semilocal search for the defect's structures."]}}